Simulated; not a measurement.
{"formula": "Mn(CO3)2", "space_group": "R-3", "property": "one free layer's structure and bands, and the energy to peel it off the crystal", "method": {"name": "r²SCAN+U+rVV10 (U = 1.7 eV on Mn), with HSE06 for the gap that is marked so", "program": "dft", "known_error": "Layers with moments or a Hubbard U are all but untested against measurement, and in our tests of r²SCAN+rVV10 on others its exfoliation energies lay within the wide scatter of measurements for three crystals and 35% under the one measurement for a fourth, the gaps of 11 monolayers were on average a fifth narrower than tunnelling spectra give on a substrate (which itself narrows them), and the ionisation energies of three dichalcogenides were within 0.15 eV of the usual values on a substrate, so that with the narrow gaps their affinities came out 0.4 to 0.6 eV too large, while wide-gap BN's ionisation energy was 1.5 eV too small. Those tests were all without HSE06."}, "notes": ["Here k is in the reciprocal vectors of the layer's cell.", "The layer's gap and levels depend on the Hubbard U, and on the program: in our tests on three such layers, two programs' gaps differed by 0.03 to 0.5 eV.", "The layer's values leave out spin–orbit coupling.", "The free layer keeps the order of spins that it has within the crystal, and no other was tried.", "The shortest contact between the crystal's layers is O–O.", "The layer was relaxed with about 14 Å of vacuum between its images, keeping its symmetry, and wasn't tested for distortions or unstable vibrations. Its cell is converged to about 0.3% by its stress, with any steps made between relaxations in fixed cells.", "The space group and the ground state are the bulk crystal's, as are the sizes of the errors in the later notes, though their warnings about the method hold for the layer too.", "The remaining notes are on the crystal's structure and ground state.", "In our tests on oxides, the gap in r²SCAN with a U missed measured ones by 0.5 eV on average, and was about as often too wide as too narrow.", "r²SCAN+U+rVV10 can choose the wrong magnetic order, or give one to a crystal that really has none."], "caution": "Some of these results are doubtful; see the notes after them.", "structure": {"free_layer": {"layer_group_in_its_standard_setting": "p-3", "cell": {"a": 4.559, "b": 4.559, "gamma": 120.0}, "columns": ["element", "x", "y", "height_Å", "moment_within_its_sphere_μB"], "atoms": [["Mn", 0.0, 0.0, 0.0, 2.72], ["C", 0.3333, 0.6667, -1.069, 0.01], ["C", 0.6667, 0.3333, 1.069, 0.01], ["O", 0.0695, 0.6982, -1.093, -0.02], ["O", 0.3018, 0.3714, -1.093, -0.02], ["O", 0.6286, 0.9305, -1.093, -0.02], ["O", 0.3714, 0.0695, 1.093, -0.02], ["O", 0.6982, 0.6286, 1.093, -0.02], ["O", 0.9305, 0.3018, 1.093, -0.02]], "relaxed_in": "r²SCAN+U+rVV10 (U = 1.7 eV on Mn)"}, "bulk_crystal": {"cell": {"a": 4.545, "c": 15.064}, "sites": [["Mn", "3a", 0, 0, 0], ["C", "6c", 0, 0, 0.262], ["O", "18f", 0.0298, 0.2955, 0.7394]], "relaxed_in": "r²SCAN+U+rVV10 (U = 1.7 eV on Mn)", "starting_structure": "a calculated one from the Alexandria database"}}, "values": {"exfoliation_energy_meV_per_Å2": 17.6, "exfoliation_energy_meV_per_atom": 35, "exfoliation_energy_from_a_better_stacking_meV_per_Å2": 22.0, "layer_band_gap_eV": 2.17, "layer_gap_is_direct": null, "layer_least_direct_gap_within_one_spin_eV": 2.2, "layer_least_direct_gap_at": "a point near k = (0.11, 0.44)", "layer_band_gap_hse06_eV": 3.24, "layer_ionisation_energy_eV": 8.14, "layer_electron_affinity_eV": 5.97, "layer_magnetic_order": "ferromagnetic", "layer_net_moment_μB_per_formula_unit": 3.0, "layer_thickness_between_outermost_nuclei_Å": 2.19, "layer_strain_when_freed_percent": 0.3, "layer_spacing_in_the_crystal_Å": 5.02, "shortest_contact_between_layers_Å": 3.04}, "ground_state": {"method": "r²SCAN+U+rVV10", "program": "dft", "energy_above_hull_meV_per_atom": 59, "magnetic_order": "ferromagnetic", "kind_of_order_is_decided_in_this_method": false}, "notes_on_the_results": {"notes": ["By an estimate from runs of rigid layers, the crystal would gain 4.5 meV/Å² by sliding its layers to another stacking.", "The layer's gap comes out indirect, with its valence top at a point near k = (0.43, 0.12) and its conduction bottom at a point near k = (0.07, 0.31), but by under 0.1 eV, too little for the method to settle.", "In HSE06, by the DFT code, at the same positions and without spin–orbit coupling, the layer's gap is 3.24 eV. The crystal's gap in HSE06 is 3.22 eV.", "The remaining notes are on the crystal's structure and ground state.", "Learned potentials relaxed some other structures of this formula and put them higher, and DFT didn't calculate them, so one may still be lower.", "The magnetic order is undecided, since the lowest states are too close to rank with confidence."]}, "run_times": {"this_property": ["r²SCAN+U+rVV10 single point, 6 runs (9 atoms, spin-polarised): from 5 s to 12 s (both of those: 150 k-points) on 4 vCPUs (AMD EPYC), summing to 42 s.", "r²SCAN+U+rVV10 single point (9 atoms, 150 k-points, spin-polarised): 6 s on 16 vCPUs (AMD EPYC).", "r²SCAN+U+rVV10 relaxation in a fixed cell, 3 runs (9 atoms, 25 k-points, spin-polarised, cell with vacuum): from 5 s to 7 s (both of those: 4 steps) on 16 vCPUs, summing to 17 s.", "r²SCAN+U+rVV10 single point with band energies, 3 runs (9 atoms, 25 k-points, spin-polarised, cell with vacuum): from 8 s (bands at 38 k-points) to 13 s (bands at 57 k-points) on 16 vCPUs (AMD EPYC), summing to 33 s.", "HSE06 single point with band energies, 2 runs (9 atoms, bands at 3 k-points, spin-polarised): 21 s (81 k-points) and 24 s (36 k-points, cell with vacuum) on 16 vCPUs (AMD EPYC).", "Together these used 30 vCPU-minutes."]}}